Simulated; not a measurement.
{"formula": "Sc6CoIr5", "space_group": "Cmmm", "property": "Mössbauer parameters", "of": {"nucleus": "193Ir"}, "method": {"name": "r²SCAN", "program": "dft", "known_error": "These runs use the DFT code's usual PAW data, as the ground state did."}, "notes": ["The hyperfine field rests on the calculated magnetic order, leaves out its orbital and dipolar parts, which can be as large, and isn't given as a value. It has hardly been tested at this nucleus, and may be several times off.", "Spin–orbit coupling is left out, which can move the gradients at and beside Ir. In our tests it moved some heavy elements' by next to nothing, and Bi's in Bi₂Se₃ by over half.", "The gradients are those of the magnetic state, whose order, uneven filling of the orbitals or slight distortion can give a site a gradient or an asymmetry that the structure's symmetry forbids.", "The remaining notes are on the crystal's structure and ground state.", "r²SCAN can give a metal moments that are too large, or that the real one lacks, and can choose the wrong order."], "caution": "Some of these results are doubtful; see the notes after them.", "structure": {"cell": {"a": 4.533, "b": 13.598, "c": 6.398}, "sites": [["Sc", "4k", 0, 0, 0.2464], ["Sc", "8n", 0, 0.3346, 0.2478], ["Co", "2b", 0.5, 0, 0], ["Ir", "2c", 0.5, 0, 0.5], ["Ir", "4i", 0, 0.1659, 0], ["Ir", "4j", 0, 0.167, 0.5]], "relaxed_in": "r²SCAN", "starting_structure": "a calculated one from the Alexandria database"}, "values": {"sites": {"Ir1": {"isomer_shift_mm_per_s": 1.44, "quadrupole_splitting_mm_per_s": -1.07, "Vzz_1e21_V_per_m2": -6.88, "asymmetry": 0.19, "Vzz_axis": "along c", "contact_hyperfine_field_T": null}, "Ir2": {"isomer_shift_mm_per_s": 1.59, "quadrupole_splitting_mm_per_s": 0.49, "Vzz_1e21_V_per_m2": 3.2, "asymmetry": 0.13, "Vzz_axis": "along c", "contact_hyperfine_field_T": null}, "Ir3": {"isomer_shift_mm_per_s": 1.02, "quadrupole_splitting_mm_per_s": 0.1, "contact_hyperfine_field_T": null}}, "mean_isomer_shift_mm_per_s": 1.33}, "ground_state": {"method": "r²SCAN", "program": "dft", "energy_above_hull_meV_per_atom": 0, "magnetic_order": "ferromagnetic"}, "notes_on_the_results": {"notes": ["The parameters are for atoms at rest. Velocities are for the γ ray of 73 keV. The splitting has the sign of eQVzz, for the ground level's tabulated quadrupole moment Q of +751 mb (Stone, IAEA, INDC(NDS)-0833, 2021). A site's number counts its element's sites in the structure's order.", "At Ir1 the calculation gives a contact hyperfine field of +19.2 T, counted as positive along the crystal's net spin moment.", "At Ir2, a coarser mesh of k-points changes the quadrupole splitting by 0.03 mm/s.", "At Ir2 the calculation gives a contact hyperfine field of +39.5 T, counted as positive along the crystal's net spin moment.", "At Ir3, a coarser mesh of k-points changes the quadrupole splitting by 0.03 mm/s.", "So its gradient, in 10²¹ V/m², isn't given as a value: Vzz = +0.62 along a and η = 0.71.", "At Ir3 the calculation gives a contact hyperfine field of −4.9 T, counted as positive along the crystal's net spin moment.", "By Löwdin's projections in the DFT code, Ir1's d orbitals hold 8.12 electrons, and dxy + dx²−y² − (dxz + dyz)/2 − dz² is −0.04, with z along the axis of Vzz; Ir2's d orbitals hold 8.13 electrons, and dxy + dx²−y² − (dxz + dyz)/2 − dz² is +0.03, with z along the axis of Vzz; Ir3's d orbitals hold 8.12 electrons, and dxy + dx²−y² − (dxz + dyz)/2 − dz² is 0.00, with z along the axis of Vzz. These counts move charge from anions to cations, so they compare only between sites with like neighbours, and to about 0.03 electron. A positive imbalance makes Vzz more positive, but uneven p orbitals, which aren't counted, often outweigh it.", "The isomer shift is against Ir metal, from the density at the nucleus by a straight line that is fitted to the measured shifts of 7 sites. So few sites make the known error itself unsure, and five of them are complex ions, which we calculated in salts of our own choice."]}, "run_times": {"this_property": ["r²SCAN single point with electric field gradients (12 atoms, 960 k-points, spin-polarised): 3.3 min on 16 vCPUs (Intel Xeon).", "r²SCAN single point with electric field gradients on a coarser k-mesh as a check (12 atoms, 432 k-points, spin-polarised): 6.7 min on 4 vCPUs (Intel Xeon).", "r²SCAN single point (12 atoms, 432 k-points, spin-polarised): 53 s on 16 vCPUs (AMD EPYC).", "Together these used 94 vCPU-minutes."]}}